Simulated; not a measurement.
{"material": "amorphous SiO₂/largely crystalline HfO₂ with an oxide layer of 50% Lu and 50% Sr", "family": "dipole layers between amorphous silica and largely crystalline hafnia", "design": {"dopant": "Sr", "codopant": "Lu", "share": 50}, "added_cations_1e14_per_cm2": {"Lu": 3.63, "Sr": 3.63}, "method": "Learned potentials made this structure. NEP89 quenched the two films, and PET-MAD relaxed them, and then, with every mass set to 25 u, melted the middle of the stack at 5000 K, held it at 3200 K for 4.5 ps, cooled it to 1400 K in 9 ps and then to 100 K, and relaxed it. r²SCAN at 500 eV (PAW, Γ point, dipole correction) then relaxed it for up to 12 steps, towards 0.12 eV/Å. Atoms tagged 0 stayed where the potentials put them, and those tagged 2 moved as one body. The undoped stacks' and crystalline oxides' values were calculated beforehand in the DFT code, with the same PAW files. A threshold shift is the vacuum step of a blank, which is the same stack with a layer of HfO₂, less this stack's.", "check_against_measurements": "This method missed its check: for six elements, differences between mean shifts were 0.32 V off, where 0.25 was allowed and predicting no change gives 0.44. That supports a large change's direction, and not its size. The other quantities are unchecked. No measured shift was compared for Lu. Measured with Sr alone, in other stacks: the most negative of five caps of unknown dose (Kirsch et al., Applied Physics Letters, 2008), whose shifts were 0.25 to 0.6 V in size (Sivasubramani et al., VLSI Symposium 2007).", "limits": "There is no silicon channel, gate metal or fixed charge, and the layer was put at the interface by hand. The potentials have no explicit long-range electrostatics. PET-MAD's energies favour large dipoles more than r²SCAN's do, so it probably exaggerates differences between layers. The slab's free faces can set its gap. The melt's height is fixed by an assumed volume for each oxide, which the added thickness mostly repeats.", "note": "This is one small glass. Its step scatters from glass to glass by 0.6 to 1.2 V, depending on the layer, so only the mean of many is a prediction. A state's shares are as the DFT code divides it among the atoms, and another division would give other shares.", "zero_of_the_shifts": "The blank only adds HfO₂ to HfO₂, which should shift nothing, yet its vacuum step lies 0.26 ± 0.05 V from that of the stack with no layer, for an unknown cause. So the zero of these shifts is unsure by about that much, and those from the blank were mostly more negative than the measured ones.", "threshold_shift_of_all_cells_V": {"mean": -0.801, "standard_error": 0.08, "cells": 128, "mean_from_the_stack_with_no_layer": -0.537}, "r2SCAN": {"vacuum_step_hafnia_less_silica_eV": -1.076, "slab_gap_eV": 4.045, "highest_filled_state_shares": {"O": 0.93, "Si": 0.0, "Hf": 0.04, "Sr": 0.02, "Lu": 0.0}, "lowest_empty_state_shares": {"O": 0.39, "Si": 0.0, "Hf": 0.61, "Sr": 0.0, "Lu": 0.0}, "threshold_shift_V": -0.765, "largest_force_left_eV_per_angstrom": 0.071, "dopants": {"Lu": {"effective_coordination_number": 5.82, "oxygen_bond_angstrom": 2.248, "share_of_its_oxygens_on_Si": 0.56, "share_of_its_oxygens_on_Hf": 0.52}, "Sr": {"effective_coordination_number": 5.16, "oxygen_bond_angstrom": 2.56, "share_of_its_oxygens_on_Si": 0.7, "share_of_its_oxygens_on_Hf": 0.3}}, "Si_O_Si_bridges": 42, "oxygens_on_one_Si": 13, "O_O_bonds": 0}, "structure_from_the_learned_potentials": {"cell_angstrom": [10.5, 10.5, 29.0], "elements": "O Si O Si O O Si Si O Si O Si O O O O Si O O O O Si Si O O O Si O O O O O Si O O O O Si O O O O Si O O Si Si Si O O O Si O O Si O O O O O O Si Si O O O O O Si Si Si Si O Hf O O Hf O O O Hf Hf O O O Hf O Hf O Hf O O Hf O O O O Hf O O O O O Hf Hf O O Hf Hf O O Hf Hf O Hf O O Hf O O O O O O O O Hf O Hf O Hf O O O O O O Hf O O O Hf Hf Hf O O O Sr O Sr O O Lu Sr O O Lu Lu Lu Sr O O", "tags": "001110000111110001010111100110010101011101101011111100110110000000000011112222222112121111212222121111112121222222222121111222211122121211112111111111111111111111", "positions_angstrom": [[10.264, 2.8, 5.358], [2.263, 7.018, 6.902], [3.506, 7.289, 14.006], [6.689, 2.673, 14.157], [4.13, 8.82, 9.926], [3.798, 2.827, 8.147], [10.419, 5.594, 7.398], [8.931, 3.667, 5.867], [3.517, 6.931, 5.899], [8.087, 7.813, 14.789], [4.231, 1.052, 9.944], [4.252, 2.674, 9.692], [5.736, 3.217, 10.196], [6.738, 1.594, 15.49], [2.628, 7.058, 8.483], [5.298, 7.05, 7.723], [6.586, 6.3, 8.316], [7.664, 3.767, 11.574], [7.691, 7.498, 8.38], [9.009, 6.78, 10.654], [1.378, 5.684, 6.719], [8.485, 6.496, 12.168], [5.702, 1.721, 16.762], [8.968, 2.285, 9.663], [9.462, 5.268, 12.715], [4.754, 1.205, 6.206], [3.985, 2.627, 6.543], [6.291, 10.191, 10.762], [8.642, 0.566, 12.196], [5.816, 10.239, 8.177], [1.142, 0.468, 5.988], [1.561, 8.478, 10.504], [9.658, 3.0, 8.428], [4.904, 4.889, 11.967], [2.437, 2.69, 5.995], [2.417, 4.745, 12.799], [10.167, 6.987, 8.174], [6.326, 4.717, 11.098], [3.177, 3.627, 10.469], [5.865, 3.974, 14.515], [7.506, 3.908, 5.081], [9.541, 9.063, 9.696], [5.096, 10.154, 9.705], [3.308, 9.922, 7.298], [10.137, 2.729, 12.16], [5.055, 7.336, 6.136], [0.541, 9.68, 9.911], [9.082, 7.587, 9.229], [6.353, 5.675, 9.778], [8.726, 7.76, 13.169], [0.512, 0.346, 11.025], [3.32, 4.862, 11.511], [1.452, 8.335, 6.394], [1.031, 9.946, 8.395], [2.917, 7.726, 9.913], [0.326, 0.768, 13.763], [5.306, 8.948, 5.912], [3.07, 6.416, 10.899], [6.946, 6.015, 12.18], [5.923, 6.235, 5.27], [10.247, 4.506, 8.58], [1.723, 9.815, 6.973], [6.281, 4.722, 5.842], [6.855, 5.044, 7.331], [4.933, 3.802, 5.914], [8.547, 2.899, 7.25], [9.44, 5.187, 6.177], [0.447, 2.175, 7.843], [0.943, 2.064, 6.274], [4.836, 10.209, 6.871], [10.195, 1.036, 12.328], [8.963, 3.708, 12.644], [0.585, 7.784, 20.07], [10.473, 6.353, 16.625], [0.637, 6.366, 23.856], [0.632, 8.807, 23.918], [9.386, 2.42, 23.495], [2.383, 6.415, 21.897], [4.132, 6.364, 23.854], [2.384, 1.167, 21.913], [2.383, 7.661, 23.486], [2.9, 7.256, 15.88], [0.635, 2.457, 19.943], [9.383, 9.14, 22.104], [1.161, 8.168, 16.779], [5.886, 2.419, 23.495], [4.262, 0.074, 20.169], [5.919, 1.429, 19.828], [1.65, 5.792, 18.016], [2.219, 6.509, 19.801], [5.88, 6.419, 21.897], [3.933, 5.522, 16.139], [0.636, 5.002, 22.379], [2.384, 3.885, 22.098], [7.634, 8.808, 23.919], [0.634, 3.564, 23.914], [7.606, 0.018, 20.09], [9.384, 7.663, 23.488], [9.32, 5.321, 18.28], [5.648, 8.228, 18.638], [2.802, 8.207, 18.985], [9.502, 7.884, 18.109], [7.627, 2.567, 20.122], [9.395, 6.678, 19.821], [4.134, 10.254, 22.395], [3.936, 8.884, 16.385], [9.386, 6.415, 21.9], [0.555, 3.93, 18.434], [7.635, 10.255, 22.398], [5.885, 3.89, 22.1], [7.635, 1.122, 23.872], [2.384, 2.417, 23.496], [0.634, 10.254, 22.396], [9.388, 3.885, 22.096], [7.637, 5.002, 22.377], [0.637, 1.12, 23.872], [4.132, 8.806, 23.916], [9.439, 1.289, 19.749], [4.135, 1.12, 23.871], [2.364, 3.114, 18.216], [4.102, 5.633, 20.022], [7.714, 7.752, 19.987], [0.57, 10.46, 20.271], [5.885, 9.144, 22.108], [7.638, 3.564, 23.91], [5.884, 1.171, 21.913], [5.883, 7.662, 23.486], [1.239, 6.266, 15.075], [0.731, 9.175, 18.556], [9.305, 2.692, 18.173], [4.134, 5.001, 22.379], [2.383, 9.14, 22.105], [7.679, 5.258, 20.303], [9.385, 1.166, 21.914], [9.574, 10.484, 18.127], [7.632, 6.367, 23.85], [2.303, 0.19, 18.247], [2.48, 1.58, 19.698], [0.592, 5.177, 20.258], [5.78, 0.387, 17.781], [4.133, 3.563, 23.912], [7.763, 3.995, 18.698], [4.091, 9.497, 18.205], [6.002, 6.589, 19.747], [8.237, 9.319, 15.345], [6.316, 2.756, 17.888], [4.287, 2.352, 16.433], [2.198, 3.828, 15.07], [6.264, 1.768, 12.905], [6.658, 9.886, 13.235], [8.317, 3.09, 14.02], [6.185, 5.29, 18.248], [4.309, 4.091, 17.893], [9.443, 0.956, 15.708], [4.32, 2.627, 19.727], [0.284, 4.228, 16.443], [5.221, 5.951, 14.112], [7.375, 1.614, 10.836], [7.718, 9.154, 18.389], [1.316, 6.941, 12.842], [6.515, 7.539, 14.527], [8.816, 6.641, 15.585]]}, "structure_after_r2SCAN": {"cell_angstrom": [10.5, 10.5, 29.0], "elements": "O Si O Si O O Si Si O Si O Si O O O O Si O O O O Si Si O O O Si O O O O O Si O O O O Si O O O O Si O O Si Si Si O O O Si O O Si O O O O O O Si Si O O O O O Si Si Si Si O Hf O O Hf O O O Hf Hf O O O Hf O Hf O Hf O O Hf O O O O Hf O O O O O Hf Hf O O Hf Hf O O Hf Hf O Hf O O Hf O O O O O O O O Hf O Hf O Hf O O O O O O Hf O O O Hf Hf Hf O O O Sr O Sr O O Lu Sr O O Lu Lu Lu Sr O O", "tags": "001110000111110001010111100110010101011101101011111100110110000000000011112222222112121111212222121111112121222222222121111222211122121211112111111111111111111111", "positions_angstrom": [[10.264, 2.8, 5.358], [2.263, 7.018, 6.902], [3.617, 7.252, 13.788], [6.778, 2.673, 13.985], [4.143, 8.825, 9.909], [3.798, 2.827, 8.147], [10.419, 5.594, 7.398], [8.931, 3.667, 5.867], [3.517, 6.931, 5.899], [8.137, 7.795, 14.728], [4.289, 1.046, 9.948], [4.3, 2.66, 9.67], [5.79, 3.212, 10.129], [6.85, 1.497, 15.222], [2.628, 7.058, 8.483], [5.298, 7.05, 7.723], [6.586, 6.3, 8.316], [7.736, 3.776, 11.466], [7.691, 7.498, 8.38], [9.016, 6.776, 10.618], [1.378, 5.684, 6.719], [8.509, 6.515, 12.134], [5.819, 1.67, 16.494], [8.994, 2.252, 9.645], [9.512, 5.295, 12.645], [4.754, 1.205, 6.206], [3.985, 2.627, 6.543], [6.32, 10.129, 10.764], [8.714, 0.614, 12.214], [5.816, 10.239, 8.177], [1.142, 0.468, 5.988], [1.58, 8.466, 10.487], [9.658, 3.0, 8.428], [4.949, 4.844, 11.922], [2.437, 2.69, 5.995], [2.418, 4.712, 12.681], [10.167, 6.987, 8.174], [6.369, 4.686, 11.05], [3.227, 3.604, 10.433], [5.986, 3.957, 14.43], [7.506, 3.908, 5.081], [9.552, 9.069, 9.695], [5.125, 10.135, 9.708], [3.308, 9.922, 7.298], [10.224, 2.776, 12.021], [5.055, 7.336, 6.136], [0.558, 9.672, 9.905], [9.084, 7.601, 9.214], [6.351, 5.691, 9.772], [8.755, 7.804, 13.105], [0.559, 0.358, 10.986], [3.372, 4.853, 11.447], [1.452, 8.335, 6.394], [1.031, 9.946, 8.395], [2.945, 7.726, 9.898], [0.466, 0.9, 13.684], [5.306, 8.948, 5.912], [3.146, 6.406, 10.845], [6.986, 5.985, 12.165], [5.923, 6.235, 5.27], [10.247, 4.506, 8.58], [1.723, 9.815, 6.973], [6.281, 4.722, 5.842], [6.855, 5.044, 7.331], [4.933, 3.802, 5.914], [8.547, 2.899, 7.25], [9.44, 5.187, 6.177], [0.447, 2.175, 7.843], [0.943, 2.064, 6.274], [4.836, 10.209, 6.871], [10.273, 1.097, 12.269], [9.042, 3.732, 12.516], [0.78, 7.735, 19.763], [10.607, 6.293, 16.356], [0.819, 6.308, 23.524], [0.814, 8.75, 23.586], [9.568, 2.362, 23.163], [2.564, 6.357, 21.566], [4.314, 6.307, 23.523], [2.566, 1.11, 21.582], [2.565, 7.603, 23.155], [3.017, 7.248, 15.658], [0.796, 2.394, 19.622], [9.565, 9.082, 21.773], [1.274, 8.167, 16.431], [6.068, 2.362, 23.163], [4.425, 0.012, 19.854], [6.1, 1.36, 19.522], [1.764, 5.764, 17.695], [2.388, 6.454, 19.471], [6.062, 6.361, 21.565], [4.088, 5.522, 15.926], [0.818, 4.944, 22.048], [2.566, 3.828, 21.766], [7.816, 8.75, 23.588], [0.816, 3.506, 23.582], [7.784, -0.035, 19.742], [9.565, 7.606, 23.156], [9.49, 5.252, 17.988], [5.806, 8.181, 18.308], [2.97, 8.113, 18.569], [9.71, 7.812, 17.805], [7.788, 2.525, 19.811], [9.572, 6.63, 19.51], [4.316, 10.196, 22.064], [4.08, 8.916, 16.046], [9.568, 6.358, 21.569], [0.712, 3.862, 18.134], [7.817, 10.198, 22.066], [6.067, 3.832, 21.768], [7.817, 1.064, 23.541], [2.566, 2.36, 23.164], [0.816, 10.196, 22.064], [9.57, 3.828, 21.764], [7.819, 4.944, 22.045], [0.819, 1.063, 23.54], [4.314, 8.748, 23.584], [9.602, 1.219, 19.434], [4.317, 1.062, 23.539], [2.538, 3.098, 17.927], [4.276, 5.574, 19.663], [7.89, 7.7, 19.617], [0.758, 10.41, 19.95], [6.067, 9.086, 21.776], [7.819, 3.507, 23.578], [6.066, 1.114, 21.582], [6.065, 7.604, 23.155], [1.392, 6.189, 14.858], [0.914, 9.121, 18.24], [9.449, 2.613, 17.854], [4.316, 4.944, 22.047], [2.565, 9.082, 21.773], [7.854, 5.208, 19.981], [9.567, 1.109, 21.583], [9.768, 10.429, 17.823], [7.814, 6.309, 23.519], [2.48, 0.149, 17.939], [2.654, 1.528, 19.388], [0.776, 5.12, 19.937], [5.933, 0.341, 17.486], [4.315, 3.505, 23.58], [7.926, 3.942, 18.384], [4.261, 9.456, 17.88], [6.186, 6.554, 19.414], [8.277, 9.24, 15.45], [6.468, 2.725, 17.563], [4.404, 2.279, 16.154], [2.343, 3.692, 14.865], [6.279, 1.815, 12.732], [6.601, 9.914, 13.274], [8.401, 3.081, 13.876], [6.383, 5.263, 17.919], [4.494, 4.072, 17.618], [9.539, 1.065, 15.565], [4.505, 2.565, 19.419], [0.408, 4.126, 16.154], [5.326, 5.937, 13.999], [7.401, 1.561, 10.798], [7.91, 9.091, 17.965], [1.351, 6.892, 12.693], [6.567, 7.568, 14.448], [8.88, 6.56, 15.401]]}, "run_times": ["melt and quench of 2 cells with the learned potential PET-MAD, 64 runs (162 atoms): 1,963 to 6,374 s each on 4 vCPUs (AMD EPYC, Intel Xeon).", "r²SCAN relaxation, 128 runs (162 atoms): 132 to 959 s each on 16 vCPUs (AMD EPYC, Intel Xeon).", "HSE06 single point, 4 runs (162 atoms): 443 to 1,154 s each on 16 vCPUs (AMD EPYC, Intel Xeon)."]}